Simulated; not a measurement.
{"formula": "SrMg2(PO4)2", "space_group": "P-3", "property": "phonon spectrum", "method": {"name": "harmonic phonons by finite displacements in r²SCAN", "program": "The DFT code for the forces and phonopy 4.13 for the interpolation, with our own scripts for the force constants and sums", "known_error": "In our tests of r²SCAN on insulators without moments, the highest optical frequency at Γ, without any longitudinal shift, was typically 1.3% from the measured one (91 crystals) and the entropy at 298 K 1.2% (62), with nine in ten within about 6 and 4%, but one soft polar mode was 30% too low."}, "notes": ["The force constants are from frozen waves at 4 distinct wavevectors, on a superlattice that is at least 10 Å across.", "The LO–TO splitting is from Born charges and ε∞ found by perturbation theory with r²SCAN.", "The optical frequencies at Γ are without the shift of the longitudinal modes.", "The sums over the modes are given whether or not the crystal survives to each temperature, and leave out anharmonicity and thermal expansion.", "An instability between the calculated wavevectors could be missed, as could a weak one to a uniform strain.", "The Debye temperature is that of a Debye spectrum with the same mean frequency, and can lie far from the usual one, which rests on the sound waves.", "The dispersion's lines are in the reciprocal axes of the conventional cell, and run from Γ up to the wave that doubles the primitive cell. A point with * is interpolated, which is least sure for the lowest branches, and can make a real mode imaginary. At ζ = 0 the longitudinal modes have their shift for that direction.", "The remaining notes are on the crystal's structure and ground state.", "The gap in r²SCAN is typically 20 to 30% too narrow, by our tests."], "structure": {"cell": {"a": 5.234, "c": 7.845}, "sites": [["Sr", "1a", 0, 0, 0], ["Mg", "2d", "1/3", "2/3", 0.3038], ["P", "2d", "1/3", "2/3", 0.7367], ["O", "2d", "1/3", "2/3", 0.5442], ["O", "6g", 0.0373, 0.4122, 0.8051]], "relaxed_in": "r²SCAN", "starting_structure": "a calculated one, made by putting other elements into a structure from the Materials Project or the Crystallography Open Database and relaxing it with the learned potential PET-OMat"}, "values": {"has_imaginary_modes": false, "highest_frequency_cm-1": 1263, "optical_frequencies_at_gamma_cm-1": [80, 80, 87, 87, 140, 140, 153, 168, 168, 181, 250, 311, 348, 348, 360, 361, 361, 453, 470, 470, 482, 482, 588, 588, 591, 591, 612, 691, 970, 974, 999, 999, 1010, 1010, 1177, 1192], "highest_longitudinal_frequency_at_gamma_cm-1": 1263, "frequencies_at_zone_boundary_cm-1": {"L": [30, 84, 89, 97, 107, 122, 135, 139, 142, 155, 171, 213, 227, 248, 266, 333, 335, 344, 353, 403, 438, 464, 467, 496, 498, 588, 600, 602, 606, 636, 653, 969, 972, 1017, 1017, 1049, 1067, 1176, 1178], "A": [42, 42, 71, 71, 103, 103, 115, 124, 124, 140, 169, 169, 174, 257, 312, 355, 355, 355, 355, 366, 475, 475, 478, 478, 487, 589, 589, 590, 590, 639, 694, 975, 975, 999, 999, 1010, 1010, 1192, 1263], "M": [59, 71, 77, 84, 104, 121, 138, 139, 153, 164, 172, 213, 236, 248, 266, 332, 336, 340, 350, 399, 441, 462, 470, 487, 492, 591, 591, 605, 608, 641, 659, 970, 971, 1016, 1017, 1061, 1076, 1167, 1171]}, "dispersion_cm-1": {"(ζ, 0, 0)": {"ζ = 0": [0, 0, 0, 80, 87, 87, 97, 140, 153, 165, 168, 168, 181, 250, 311, 348, 360, 361, 361, 382, 453, 470, 482, 482, 488, 588, 591, 591, 611, 612, 691, 970, 974, 999, 1010, 1010, 1097, 1177, 1192], "ζ = 1/4*": [48, 53, 72, 86, 106, 112, 123, 141, 150, 155, 169, 179, 193, 247, 297, 342, 348, 351, 360, 390, 448, 470, 474, 485, 487, 586, 590, 597, 612, 624, 679, 968, 973, 1007, 1013, 1034, 1091, 1172, 1181], "ζ = 1/2": [59, 71, 77, 84, 104, 121, 138, 139, 153, 164, 172, 213, 236, 248, 266, 332, 336, 340, 350, 399, 441, 462, 470, 487, 492, 591, 591, 605, 608, 641, 659, 970, 971, 1016, 1017, 1061, 1076, 1167, 1171]}, "(ζ, ζ, 0)": {"ζ = 0": [0, 0, 0, 80, 87, 87, 97, 140, 153, 165, 168, 168, 181, 250, 311, 348, 360, 361, 361, 382, 453, 470, 482, 482, 488, 588, 591, 591, 611, 612, 691, 970, 974, 999, 1010, 1010, 1097, 1177, 1192], "ζ = 1/3*": [62, 74, 74, 106, 106, 115, 144, 144, 168, 178, 194, 210, 210, 240, 240, 335, 343, 345, 345, 419, 419, 467, 477, 477, 488, 587, 587, 603, 622, 648, 648, 972, 972, 1018, 1046, 1056, 1056, 1167, 1167], "ζ = 1/2": [59, 71, 77, 84, 104, 121, 138, 139, 153, 164, 172, 213, 236, 248, 266, 332, 336, 340, 350, 399, 441, 462, 470, 487, 492, 591, 591, 605, 608, 641, 659, 970, 971, 1016, 1017, 1061, 1076, 1167, 1171]}, "(0, 0, ζ)": {"ζ = 0": [0, 0, 0, 80, 80, 87, 87, 140, 140, 168, 168, 181, 181, 250, 311, 348, 348, 360, 361, 361, 470, 470, 482, 482, 491, 588, 588, 591, 591, 643, 691, 974, 976, 999, 999, 1010, 1010, 1192, 1263], "ζ = 1/4*": [29, 29, 67, 73, 73, 96, 96, 133, 133, 169, 169, 169, 177, 253, 312, 350, 350, 360, 360, 363, 472, 472, 480, 480, 489, 588, 588, 591, 591, 641, 693, 974, 975, 999, 999, 1010, 1010, 1192, 1263], "ζ = 1/2": [42, 42, 71, 71, 103, 103, 115, 124, 124, 140, 169, 169, 174, 257, 312, 355, 355, 355, 355, 366, 475, 475, 478, 478, 487, 589, 589, 590, 590, 639, 694, 975, 975, 999, 999, 1010, 1010, 1192, 1263]}}, "density_of_states": {"bin_width_cm-1": 100, "percent_of_modes": [10, 21, 7, 12, 14, 7, 9, 0, 0, 5, 10, 5, 1]}, "mean_frequency_cm-1": 473, "mean_frequency_by_element_cm-1": {"Sr": 120, "Mg": 357, "P": 649, "O": 503}, "debye_temperature_of_the_mean_frequency_K": 908, "widest_gap_cm-1": 274, "branch_groups": [{"branches": 15, "range_cm-1": [0, 312], "kinetic_energy_percent": {"O": 58, "Sr": 20, "P": 12, "Mg": 10}}, {"branches": 10, "range_cm-1": [332, 500], "kinetic_energy_percent": {"O": 55, "Mg": 39}}, {"branches": 6, "range_cm-1": [583, 694], "kinetic_energy_percent": {"O": 71, "P": 19}}, {"branches": 2, "range_cm-1": [968, 976], "kinetic_energy_percent": {"O": 92}}, {"branches": 4, "range_cm-1": [999, 1097], "kinetic_energy_percent": {"O": 58, "P": 42}}, {"branches": 2, "range_cm-1": [1167, 1263], "kinetic_energy_percent": {"O": 67, "P": 33}}], "zero_point_energy_meV_per_atom": 88.0, "vibrational_free_energy_meV_per_atom": {"50 K": 88, "100 K": 86, "200 K": 77, "298 K": 61, "600 K": -19, "1000 K": -176}, "vibrational_entropy_J_per_K_mol_atoms": {"50 K": 1.7, "100 K": 5.4, "200 K": 12.3, "298 K": 18.2, "600 K": 31.7, "1000 K": 43.3}, "isochoric_heat_capacity_J_per_K_mol_atoms": {"50 K": 3.4, "100 K": 7.4, "200 K": 13.0, "298 K": 16.5, "600 K": 21.7, "1000 K": 23.6}, "isochoric_specific_heat_at_298_K_J_per_g_K": 0.659, "mean_on_site_force_constant_N_per_m": {"Sr": 96, "Mg": 220, "P": 1051, "O": 351}, "rms_displacement_along_one_axis_at_298_K_Å": {"Sr": 0.106, "Mg": 0.097, "P": 0.088, "O": 0.123}, "rms_displacement_along_one_axis_at_0_K_Å": {"Sr": 0.045, "Mg": 0.053, "P": 0.043, "O": 0.065}, "rms_displacement_by_axis_at_298_K_Å": {"Sr": {"c": 0.095, "perpendicular to c": 0.111}, "Mg": {"c": 0.093, "perpendicular to c": 0.099}, "P": {"c": 0.091, "perpendicular to c": 0.086}, "O": {"c": 0.12, "perpendicular to c": 0.124}}}, "ground_state": {"method": "r²SCAN", "program": "dft", "energy_above_hull_meV_per_atom": 24, "magnetic_order": "none"}, "notes_on_the_results": {"notes": ["The zone's boundary is listed only where a wave doubles the cell. The softest mode there has 43% of its kinetic energy on Sr, 34% on O, 12% on Mg and 11% on P, and moves the atoms mostly perpendicular to c. Sr moves furthest."]}, "run_times": {"this_property": ["r²SCAN single point, 15 runs (13 atoms, 72 k-points): 8 to 17 s each on 4 vCPUs (AMD EPYC), summing to 3.7 min.", "r²SCAN single point, 49 runs (26 atoms, 36 k-points): 7 to 13 s each on 16 vCPUs (AMD EPYC), summing to 7.9 min.", "r²SCAN DFPT permittivity and Born charges with their ground state (13 atoms, 48 k-points, further k-points of its own for the field's response): 9 s on 16 vCPUs (AMD EPYC).", "phonopy, phonon spectrum and thermal properties from given force constants (13 atoms): 14 s on 4 vCPUs (Intel Xeon).", "phonopy, phonon density of states from given force constants (13 atoms): 7 s on 4 vCPUs (Intel Xeon).", "phonopy, phonon dispersion from given force constants (13 atoms): 1 s on 4 vCPUs (Intel Xeon).", "Together these used 2.4 vCPU-hours."]}}